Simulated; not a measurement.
{"formula": "RbNpSbO6", "space_group": "Imma", "property": "magnetic ground state among collinear orders", "method": {"name": "r²SCAN+U (U = 1 eV on Np)", "program": "dft", "known_error": "Our tests don't give its error for the magnetic order of a compound of Np or Pu, and it can choose the wrong order, or give one to a crystal that really has none."}, "notes": ["The moments are spins alone, and a site's is that within a sphere whose radius is about 0.4 of its atom's shortest bond.", "A label such as O3 counts that element's sites, in the structure's order.", "The values with spin–orbit coupling rest on a further run, with no atom moved and the spins started along c. All the others leave it out. A small change in an actinide's spin doesn't show that the coupling matters little.", "The moments on neptunium are the spins alone, without the orbital moment, which opposes the spin and is usually as large or larger. The real moments on neptunium, and their order, may be quite different, or they may vanish.", "With spin–orbit coupling a gap in r²SCAN+U is usually too narrow, so it needn't be nearer the real one than the gap without."], "caution": "Some of these results are doubtful; see the notes after them.", "values": {"magnetic_order": "antiferromagnetic", "kind_of_order_is_decided_in_this_method": true, "net_moment_μB_per_formula_unit": 0.0, "site_moments_μB": {"Np": [1.04, -1.04], "O3": [0.04, -0.04]}, "with_spin_orbit": {"sizes_of_spin_moments_μB": {"Np": 0.97}}, "without_it_on_the_same_k_points": {"sizes_of_spin_moments_μB": {"Np": 1.04}}, "list_of_orders": [{"order": "the ground state's order (spins opposed in all of the Np–Np pairs at 3.90 Å, all at 6.47 Å and none at 7.29 Å)", "energy_meV_per_magnetic_atom": -8.7}, {"order": "spins opposed in all of the Np–Np pairs at 3.90 Å, half at 6.47 Å and all at 7.29 Å", "energy_meV_per_magnetic_atom": -7.9}, {"order": "spins opposed in all of the Np–Np pairs at 3.90 Å, none at 6.47 Å and none at 7.29 Å", "energy_meV_per_magnetic_atom": -7.5}, {"order": "spins opposed in half of the Np–Np pairs at 3.90 Å, half at 6.47 Å and all at 7.29 Å", "energy_meV_per_magnetic_atom": -4.2}, {"order": "parallel spins", "energy_meV_per_magnetic_atom": 0}]}, "structure": {"cell": {"a": 7.287, "b": 7.807, "c": 10.688}, "sites": [["Rb", "4e", 0, 0.25, 0.6001], ["Np", "4a", 0, 0, 0], ["Sb", "4c", 0.25, 0.25, 0.25], ["O", "4e", 0, 0.25, 0.3165], ["O", "4e", 0, 0.25, 0.9297], ["O", "16j", 0.1982, 0.0678, 0.1248]], "relaxed_in": "r²SCAN+U (U = 1 eV on Np)", "starting_structure": "a calculated one from the Alexandria database"}, "ground_state": {"method": "r²SCAN+U", "program": "dft", "energy_above_hull_meV_per_atom": 0}, "notes_on_the_results": {"notes": ["By their coarse meshes of k-points, the list's energies can be several meV off.", "Spins are opposed in all of the Np–Np pairs at 3.90 Å. The spins form alternating (011) layers, 3.2 Å apart.", "This is the lowest state found from nine collinear starts. The list's distances and energies, per Np, are from rougher runs with fewer k-points, on the structure relaxed from parallel spins. With the full k-points, and relaxed only where that promised a gain, this state lies 8.7 meV per Np below parallel spins. Relaxing this order promised next to no gain, so its structure is the one to which the parallel start relaxed. The list leaves out further states, from −4.2 up.", "The electrons with a U may settle in several states, and this is the lowest that a search found in this cell."]}}